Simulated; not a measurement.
{"formula": "GeO2", "space_group": "P4_2/mnm", "property": "the elastic constants, and the bulk, shear and Young's moduli", "method": {"name": "small strains, starting from the crystal as relaxed in vdW-DF2", "program": "VASP 6.6.1", "run_in": "vdW-DF2", "as_run": ["VASP strained the relaxed crystal, in vdW-DF2."], "by_quantity": ["bulk modulus: vdW-DF2, Hill's mean"], "in_general": "The cell is strained slightly along each independent direction, its atoms are relaxed, and the elastic constants are read from the stresses, in the ground state's own method and magnetic order. The moduli are Hill's means for a dense polycrystal at 0 K. They say how a perfect crystal gives at first, and nothing of when it yields or breaks. Our DFT code, VASP or ABINIT gives the forces and stresses, and our own scripts fit the constants to them. Outside our DFT code they also relax the atoms, and they correct VASP's stress for its cutoff."}, "notes": ["VASP strained the relaxed crystal, in vdW-DF2."], "structure": {"cell": {"a": 4.568, "c": 2.966}, "sites": [["Ge", "2a", 0, 0, 0], ["O", "4f", 0.3075, 0.3075, 0]], "relaxed_in": "vdW-DF2", "starting_structure": "a measured one from the Crystallography Open Database"}, "values": {"bulk_modulus_in_GPa": 171, "shear_modulus_in_GPa": 106, "Young's_modulus_in_GPa": 264}, "notes_on_the_results": {"notes": ["Elastic constants in GPa (atoms relaxed under strains of about 1%, x along a and y in the plane of a and b): C₁₁ = 217, C₁₂ = 122, C₁₃ = 124, C₃₃ = 430, C₄₄ = 113, C₆₆ = 203.", "A polycrystal, by Hill's mean: bulk modulus 171 GPa, shear modulus 106 GPa, Young's modulus 264 GPa, Poisson's ratio 0.24."]}, "run_times": {"this_calculation": ["The learned potential PET-OMat, finite-difference Hessian to precondition DFT's relaxation, 4 runs (6 atoms): 7 to 13 s each on 4 vCPUs (AMD EPYC), summing to 38 s.", "VASP, vdW-DF2 relaxation in a fixed cell for the elastic constants, 4 runs (6 atoms, 5,175 k-points): from 4.8 min (2 steps) to 17 min (3 steps) on 16 vCPUs (AMD EPYC), summing to 35 min.", "Together these used 9.4 vCPU-hours."]}}